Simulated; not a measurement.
{"formula": "K2Na2Sb2F10·3H2O", "space_group": "Cmcm", "property": "a calculation that gave no result", "of": {"calculation": "Bader's analysis"}, "method": {"name": "Bader's analysis, for the crystal as relaxed in r²SCAN", "program": "dft"}, "notes": ["The remaining notes are on the crystal's structure and ground state.", "The gap in r²SCAN is typically 20 to 30% too narrow, by our tests."], "structure": {"cell": {"a": 8.488, "b": 8.591, "c": 17.303}, "sites": [["K", "8e", 0.2379, 0, 0], ["Na", "8f", 0, 0.2598, 0.1164], ["Sb", "8f", 0, 0.259, 0.6319], ["O", "4c", 0, 0.3223, 0.25], ["O", "8g", 0.2376, 0.0152, 0.25], ["H", "8g", 0.0923, 0.3907, 0.25], ["H", "16h", 0.169, 0.0268, 0.2056], ["F", "8f", 0, 0.0055, 0.6282], ["F", "8f", 0, 0.2149, 0.5185], ["F", "8f", 0, 0.4826, 0.5893], ["F", "16h", 0.2384, 0.2527, 0.6033]], "relaxed_in": "r²SCAN", "starting_structure": "a measured one from the Crystallography Open Database"}, "ground_state": {"method": "r²SCAN", "program": "dft", "energy_above_hull_meV_per_atom": 0, "magnetic_order": "none"}, "notes_on_the_results": {"notes": ["The DFT code has no result, since this run didn't finish.", "The remaining notes are on the crystal's structure and ground state.", "The crystal's relaxation began in space group P2_1/m with 50 atoms in the primitive cell, and ended within 0.03 Å of the higher symmetry of space group Cmcm."]}, "run_times": {"this_calculation": ["r²SCAN single point with Bader charges, stopped by an error, 3 runs (50 atoms, 72 k-points): 4.9 to 6.0 min each on 16 vCPUs (AMD EPYC), summing to 16 min."]}}